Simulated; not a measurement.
{"formula": "TlBBr3", "space_group": "P2_1/c", "property": "electric field gradients and quadrupole couplings", "method": {"name": "r²SCAN+rVV10", "program": "dft", "known_error": "In our tests on 74 crystals, 83 quadrupole couplings of various elements lay typically 10% from the measured ones, and within 25% four times in five, though small ones can be far off."}, "notes": ["The gradients are for atoms at rest. Vzz is the tensor's principal value of largest size. A coupling is the size of eQVzz/h, for the isotope's tabulated quadrupole moment Q (Stone, IAEA, INDC(NDS)-0833, 2021). A site's number counts its element's sites in the structure's order.", "Spin–orbit coupling is left out, which can move the gradients at and beside Tl. In our tests it moved some heavy elements' by next to nothing, and Bi's in Bi₂Se₃ by over half.", "We haven't compared a gradient at Tl with measurement, so the known error doesn't cover it.", "The remaining notes are on the crystal's structure and ground state.", "Without spin–orbit coupling, the gap in r²SCAN+rVV10 of a halide of Tl or Pb is typically about 10% too narrow.", "With spin–orbit coupling a gap in r²SCAN+rVV10 is usually too narrow, so it needn't be nearer the real one than the gap without."], "structure": {"cell": {"a": 6.966, "b": 7.411, "c": 12.504, "beta": 123.06}, "sites": [["Tl", "4e", 0.2237, 0.061, 0.253], ["B", "4e", 0.0668, 0.5931, 0.0446], ["Br", "4e", 0.1681, 0.218, 0.9757], ["Br", "4e", 0.2677, 0.7148, 0.9914], ["Br", "4e", 0.2742, 0.5329, 0.2362]], "relaxed_in": "r²SCAN+rVV10", "starting_structure": "a calculated one from the Alexandria database"}, "values": {"sites": {"Tl": {"Vzz_1e21_V_per_m2": 4.48, "asymmetry": 0.57}, "B": {"Vzz_1e21_V_per_m2": -2.34, "asymmetry": 0.02, "isotope": "11B", "quadrupole_coupling_size_MHz": 2.3, "highest_NQR_line_MHz": 1.15}, "Br1": {"Vzz_1e21_V_per_m2": 38.4, "asymmetry": 0.13, "Vzz_axis": "towards a neighbouring B", "isotope": "79Br", "quadrupole_coupling_size_MHz": 287, "highest_NQR_line_MHz": 144}, "Br2": {"Vzz_1e21_V_per_m2": 39.3, "asymmetry": 0.13, "Vzz_axis": "towards a neighbouring B", "isotope": "79Br", "quadrupole_coupling_size_MHz": 293, "highest_NQR_line_MHz": 147}, "Br3": {"Vzz_1e21_V_per_m2": 38.7, "asymmetry": 0.08, "Vzz_axis": "towards a neighbouring B", "isotope": "79Br", "quadrupole_coupling_size_MHz": 289, "highest_NQR_line_MHz": 144}}}, "ground_state": {"method": "r²SCAN+rVV10", "program": "dft", "energy_above_hull_meV_per_atom": 20, "magnetic_order": "none"}, "notes_on_the_results": {"notes": ["By Löwdin's projections, Br1's p orbital along the axis of Vzz holds 1.45 electrons, and the two across it 1.85 each on average; Br2's p orbital along the axis of Vzz holds 1.45 electrons, and the two across it 1.86 each on average; Br3's p orbital along the axis of Vzz holds 1.45 electrons, and the two across it 1.86 each on average. These counts move charge from anions to cations, so they compare only between sites with like neighbours, and to about 0.03 electron. In our tests such counts followed large changes of a gradient, but not always those of about 10%."]}, "run_times": {"this_property": ["r²SCAN+rVV10 single point with electric field gradients (20 atoms, 72 k-points): 7 s on 16 vCPUs (AMD EPYC).", "r²SCAN+rVV10 single point (20 atoms, 72 k-points): 15 s on 16 vCPUs (Intel Xeon).", "Together these used 5.9 vCPU-minutes."]}}